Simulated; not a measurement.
{"formula": "LaInTeO6", "space_group": "P312", "property": "refractive index and optical absorption", "method": {"name": "r²SCAN by independent particles, moved to HSE06's gap, without excitons, local fields, phonons or spin–orbit coupling", "program": "dft", "known_error": "In our tests on 54 crystals with direct gaps over 1.2 eV, it missed the refractive index measured below the gap by 3% on average, while Abbe numbers were about a quarter too high, and absorption near the edge was often only half the measured."}, "notes": ["If p, d or f levels of Te form a band edge, spin–orbit coupling mixes them, which can brighten a weak or forbidden transition, though not one that parity forbids. r²SCAN misplaces the f levels of La, so the transitions from or to them are unreliable.", "The remaining notes are on the crystal's structure and ground state.", "The gap in r²SCAN is typically 20 to 30% too narrow, by our tests."], "structure": {"cell": {"a": 5.402, "c": 5.137}, "sites": [["La", "1a", 0, 0, 0], ["In", "1d", "1/3", "2/3", 0.5], ["Te", "1f", "2/3", "1/3", 0.5], ["O", "6l", 0.38, 0.0317, 0.7144]], "relaxed_in": "r²SCAN", "starting_structure": "a calculated one from the Alexandria database"}, "values": {"refractive_index_at_long_wavelengths": 1.87, "electronic_permittivity": 3.51, "refractive_index_at_589_nm": 1.9, "refractive_index_at_589_nm_by_polarisation": {"across c": 1.91, "along c": 1.88}, "birefringence_at_long_wavelengths": 0.028, "birefringence_at_589_nm": 0.029, "abbe_number": 43, "onset_of_direct_absorption_at_1_per_μm_eV": 5.23, "onset_above_band_gap_eV": 0.55, "onset_of_direct_absorption_at_10_per_μm_eV": 5.77, "direct_absorption_at_589_nm_per_μm": 0, "efficiency_of_an_ideal_solar_cell_0.5_μm_thick_by_direct_absorption_percent": 0.0}, "ground_state": {"method": "r²SCAN", "program": "dft", "energy_above_hull_meV_per_atom": 13, "magnetic_order": "none"}, "notes_on_the_results": {"notes": ["Every transition is moved up by 1.08 eV, which makes the least direct gap 4.77 eV, as in HSE06. The band gap in HSE06 is 4.68 eV, and without phonons nothing is absorbed between the two.", "The transition across r²SCAN's least direct gap, at Γ, is weak: its Kane energy 2|p|²/m is 0.12 eV, as a mean over polarisations (0.17 across c and 0.00 along c). That is summed over the 2 transitions within about 0.03 eV of the lowest. The first transition at that point whose mean Kane energy is 1 eV or more lies 0.73 eV higher.", "Direct absorption that is under 1 per μm, but can still matter in a thick piece, begins at the least direct gap of 4.77 eV.", "The polarisations' onsets lie close together: their spread, from where one reaches 1 per μm to where all do, is 0.05 eV.", "Up to 12 eV, the mean ε₂, smoothed by 0.1 eV, has peaks of 2.6 at 7.0 eV, 4.0 at 8.6 eV, 4.1 at 9.3 eV and 5.8 at 10.3 eV.", "The onsets share the error of HSE06's gap. In our tests on crystals other than halides to which it gave 4 to 6 eV, HSE06 missed 14 measured band gaps by 0.4 eV on average, nearly always too narrow, and 28 edges of absorption by as much, either way."]}, "run_times": {"this_property": ["HSE06 single point with band energies (9 atoms, 4×4×4 k-mesh, bands at 2 k-points): 19 s on 16 vCPUs (AMD EPYC).", "r²SCAN single point with independent-particle optics, 2 runs (9 atoms, 150 k-points): 12 s (1 k-point for the optics, 29 empty bands) and 2.3 min (41 empty bands, k·p interpolation between the k-points) on 4 vCPUs (AMD EPYC).", "Together these used 15 vCPU-minutes."]}}